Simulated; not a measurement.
{"formula": "CaZnNp2O8", "space_group": "Cmmm", "property": "effective masses", "method": {"name": "r²SCAN without spin–orbit coupling or phonons, as the bare bands' conductivity masses, averaged over each edge's carriers at 300 K", "program": "The DFT code and BoltzTraP2 26.3.1"}, "notes": ["A carrier's mass is the harmonic mean over directions.", "The distance to the next band is the least at one k-point, among the states within 0.1 eV of the edge.", "The masses are averaged over magnetic domains.", "The moments are held in their order, which a real crystal may have lost at 300 K. Another order, even of nearly the same energy, can halve or double a heavy mass.", "In reality an actinide's 5f bands are much changed by spin–orbit coupling and by correlation, which are left out, so the figures for any edge that is made of them are only a rough guide.", "The remaining notes are on the crystal's structure and ground state.", "A partly filled 5f shell has several states in r²SCAN, and a calculation can end in one that is up to 0.1 eV per atom above the lowest, with another gap and another ranking of the magnetic orders.", "The ground state's moments on neptunium are the spins alone, without the orbital moments that spin–orbit coupling brings. The real moments on neptunium, and their order, may be quite different, or they may vanish.", "r²SCAN puts the filled 5f levels of neptunium too high and the empty ones too low, so the real gap may be much wider than r²SCAN's, as it was by 1.5 to 2 eV in our tests of three dioxides.", "With spin–orbit coupling a gap in r²SCAN is usually too narrow, so it needn't be nearer the real one than the gap without.", "r²SCAN can choose the wrong magnetic order, or give one to a crystal that really has none."], "caution": "Some of these results are doubtful; see the notes after them.", "structure": {"cell": {"a": 6.648, "b": 6.979, "c": 6.933}, "sites": [["Ca", "2a", 0, 0, 0], ["Zn", "2d", 0, 0, 0.5], ["Np", "4l", 0, 0.5, 0.2552], ["O", "4i", 0, 0.3224, 0], ["O", "4j", 0, 0.3109, 0.5], ["O", "8o", 0.2105, 0, 0.2683]], "relaxed_in": "r²SCAN", "starting_structure": "a calculated one from the Alexandria database"}, "values": {"electron_mass_mₑ": 4.2, "electron_masses_by_direction_mₑ": {"along c": 1.7, "along b": 14, "along a": 16}, "electron_density_of_states_mass_mₑ": 5.4, "effective_density_of_conduction_states_at_300_K_per_cm3": 3.2e+20, "distance_to_the_next_conduction_band_of_its_spin_eV": 0.0, "hole_mass_mₑ": 32, "hole_masses_by_direction_mₑ": {"along a": 20, "along c": 46, "along b": 47}, "hole_density_of_states_mass_mₑ": 16, "effective_density_of_valence_states_at_300_K_per_cm3": 1.6e+21, "distance_to_the_next_valence_band_of_its_spin_eV": 0.0}, "ground_state": {"method": "r²SCAN", "program": "dft", "energy_above_hull_meV_per_atom": 27, "magnetic_order": "antiferromagnetic"}, "notes_on_the_results": {"notes": ["The gap of these bands, 1.42 eV, is well under HSE06's, 3.22, so their edges may be other states than the real ones, or have other shapes.", "The magnetic cell is twice as large as the crystal's primitive cell. That folds the bands, so the next band can be the same one, brought from another wavevector."], "on_the_method": {"known_error": "We have no test on magnets or on bands as narrow as its electrons' and holes', whose masses depend strongly on the functional, and whose real carriers often hop as small polarons."}}, "run_times": {"this_property": ["r²SCAN single point with band energies, 5 runs (24 atoms, 128 k-points, spin-polarised): from 70 s (bands at 55 k-points) to 3.7 min (bands at 294 k-points) on 16 vCPUs (Intel Xeon), summing to 10 min.", "BoltzTraP2, band interpolation and Boltzmann transport (24 atoms, 16 bands, 458 irreducible k-points): 7 s on 4 vCPUs (AMD EPYC).", "Together these used 2.8 vCPU-hours."]}}